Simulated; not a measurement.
{"formula": "Ba3SmIr2O9", "space_group": "P6_3/mmc", "property": "Bader charges", "method": {"name": "r²SCAN, with Bader's analysis of the density", "program": "our DFT code", "known_error": "In our tests on ten compounds of lanthanides with 4f in the core, our DFT code's charge on the lanthanide was 0.03 to 0.08 e higher than VASP's, and no other element's differed by more."}, "notes": ["Sites are numbered by element in the order of the structure's list, and are given only where an element's atoms differ by 0.05 e or more.", "A Bader charge is not an oxidation state: in a salt it's usually smaller, and in an alloy it also counts how the atoms share the space.", "Our own script averages the atoms' charges, and gives any maximum of the density on a bond between two like atoms of a non-metal or metalloid to those atoms.", "Electrons between the atoms, as in an electride, count as an atom's unless the density has a maximum there.", "The values leave out spin–orbit coupling.", "The remaining notes are on the crystal's structure and ground state.", "Sm is calculated as trivalent, with its 4f electrons held in the core, so their moment and levels are left out. Its PAW file is pslibrary's, regenerated with an added f projector that was set by agreement with VASP.", "Without a U, r²SCAN can turn an insulating oxide or halide with moments into a metal.", "The ground state's values with spin–orbit coupling are our DFT code's without it, plus the changes that VASP finds in r²SCAN, since our DFT code can't add it with our PAW files that hold 4f electrons in the core.", "r²SCAN can give a metal moments that are too large, or that the real one lacks, and can choose the wrong order."], "caution": "The crystal's structure or ground state is in some doubt; see the notes after the results.", "values": {"mean_charges_e": {"Ba": 1.61, "Sm": 2.13, "Ir": 1.82, "O": -1.18}, "charges_of_unlike_sites_e": {"O1": -1.09, "O2": -1.22}, "mean_basin_volumes_Å3": {"Ba": 23.1, "Sm": 14.3, "Ir": 11.2, "O": 13.1}}, "structure": {"cell": {"a": 5.925, "c": 14.725}, "sites": [["Ba", "2b", 0, 0, 0.25], ["Ba", "4f", "1/3", "2/3", 0.0962], ["Sm", "2a", 0, 0, 0], ["Ir", "4f", "1/3", "2/3", 0.666], ["O", "6h", 0.5086, 0.0172, 0.25], ["O", "12k", 0.1783, 0.3566, 0.5898]], "relaxed_in": "r²SCAN", "starting_structure": "a calculated one from the Materials Project"}, "ground_state": {"method": "r²SCAN", "program": "our DFT code", "energy_above_hull_meV_per_atom": 0, "magnetic_order_without_4f_moments": "ferromagnetic", "kind_of_order_is_decided_in_this_method": false}, "notes_on_the_results": {"notes": ["The remaining notes are on the crystal's structure and ground state.", "The magnetic order is undecided, since the lowest states are too close to rank with confidence."]}, "run_times": {"this_property": ["Our DFT code, r²SCAN single point with Bader charges (30 atoms, 324 k-points, spin-polarised): 62 s on 16 vCPUs (AMD EPYC)."]}}